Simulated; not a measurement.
{"step": "SiCl4* → SiCl3* + Cl*", "covered_by": "Si*, 14 in the cell, or 13.4 a nm²", "face": "δ-Ni₂Si(100)", "about": "Part of a network of reactions for the thermal atomic layer deposition of Ni2Si on itself. The slab was cut from the crystal at rev-vdW-DF2's lattice (a = 5.016, b = 3.715, c = 7.040 Å), and is 6.9 Å thick, with its lowest 44% of atoms held and Ni outermost. In rev-vdW-DF2 it had the lowest surface energy, by only 1 to 3%, of 57 endings of 9 low-index faces that aren't polar, each in its smallest cell, at chemical potentials midway between those of the film's equilibria with its two neighbouring solids. In rev-vdW-DF2's tests of this slab with Cl, CO and an adatom, a finer k-mesh than the energies' moved an energy of adsorption by up to 0.007 eV (0.5%), a wider cell (where the site was the same) by 0.009 eV (0.7%), and more held layers by 0.07 eV (5.0%), where the percentages are of those energies' mean size. The film is taken to be this form of the crystal, though it may grow in another, or be amorphous.", "method": "Plane-wave PAW DFT in our DFT code. rev-vdW-DF2 made the structures and vibrations, from starts that learned potentials proposed, and r²SCAN+rVV10, optB88-vdW and RPBE are single points on those structures. optB88-vdW is close kin to rev-vdW-DF2, so their agreement shows little. RPBE has no dispersion, so it binds large fragments too weakly, to the slab and to each other. A star marks what is adsorbed. Energies are electronic, with no zero-point energy unless they say so. PET-MAD ran with D3 dispersion. The slab is Ni48Si24, with its lowest 32 atoms held, in a cell of 1.05 nm² by 27.5 Å, with a dipole correction. Its k-mesh is 2×2 shifted for structures and 3×3 for energies, which are extrapolated from a Gaussian smearing of 0.2 eV. Each energy had a search for lower electronic states. rev-vdW-DF2's also tested for a magnet, and the other methods have spin only where it found one. In a bond or a structure the slab's atoms are marked (s) and the layer's (l), and z is from the slab's highest atom under the layer alone. Atoms count as bonded within 1.22 times the sum of their covalent radii plus 0.1 Å, and hollows of different stacking aren't told apart. Wavenumbers are with the slab held still, so by the reduced mass the stretch of a bond to one of its atoms is too low, by up to about half where that atom is much the lighter. The layer is held still too, so the stretch of a heavy atom's bond to one of its light atoms can be several times too low. The layer serves as the surface. Its atoms stay near their places in the lowest arrangement found in which all touch the slab, and none of the slab's moves by over about 1.8 Å. Each energy is taken against that layer alone. Whatever the equation names is added to the whole layer. Whether such a layer would form, or last at a process's temperature, isn't tested here. Each reactant and product is at its lowest found, in a cell of its own with the whole layer. But SiCl4* was sought by landing the free molecule, so a lower form may lie behind a barrier. A path may pass through such a form, and the values still count from the given one.", "the_layer_alone_in_rev-vdW-DF2": {"copies_by_their_bonds": {"Si to 2 Ni": 4, "Si to 3 Ni and 2 Si": 4, "Si to 2 Ni and 1 Si": 2, "Si to 3 Ni and 1 Si": 2, "Si to 1 Ni": 2}, "contacts_of_bonding_length_between_copies": {"Si–Si": 18}}, "search": "The learned potential PET-MAD began 18 scans and 40 guesses with the bonds half made, and refined the lowest. DFT tried 2 of its lowest paths, and a lower one may exist. Moves between sites are taken to be faster than the step.", "known_errors": ["Against 15 barriers of small molecules on Ru, Rh, Ir and NiAl, derived from measurements (three are those of functionals that match molecular beams, one of them RPBE), the mean absolute error was 0.41 eV (46% of the mean size) in rev-vdW-DF2, 0.50 (55%) in r²SCAN+rVV10, 0.35 (39%) in optB88-vdW and 0.16 (18%) in RPBE. On average rev-vdW-DF2 put the 7 from the gas 0.56 eV (77%) too low, the 5 splittings on the surface 0.29 eV (31%) too low and the 3 recombinations 0.28 eV (22%) too high. In rev-vdW-DF2, 29 differences between them of over 0.2 eV (0.87 on average) were 58% off, and 86% had the right sign. So rev-vdW-DF2 missed our pass mark (0.2 eV and 25%, with differences under 50% off and 85% right in sign). RPBE met it. Trends between faces are barely tested. No measured case had a halogen, a precursor or a large ligand, or was on Mo or a silicide.", "That check is of clean faces. Among spectators only two values were checked, water's binding among O on Ru and CO's barrier to burning among O on Rh (with 0.44 of a layer, against the measured 0.5), and the mean absolute error was 0.18 eV (20% of the mean size) in rev-vdW-DF2, 0.33 (37%) in r²SCAN+rVV10, 0.18 (21%) in optB88-vdW and 0.27 (30%) in RPBE. These are too few for a pass.", "A lower arrangement may exist. A fragment that is no step's reactant has seldom had such a start.", "Of 161 random states and tops on covered faces, a search twice as long from another seed found one lower by over 0.1 eV for 29 (18%), by 1.12 eV at most, and only a higher one for 25. It found one for 1 of the 2 that had none.", "In 14 random cases with no spin in the narrower cells, VASP's r²SCAN+rVV10 gave the saddles' heights over their two ends within 0.008 eV of this program's on average (1.0% of their mean size), and 0.04 eV at worst."], "outcome": "The top is a saddle that was converged on DFT's forces, with a negative curvature along its mode. DFT relaxations from its two sides gave the structures before and after it. Those could stop at 0.05 eV/Å, so either may be a shelf and no true minimum. The saddle's mode hardly changes the reacting Si–Cl distance, so it's mainly another motion, such as a turn, a slide or an approach to the slab.", "top_above_the_reactants_eV": {"covered": {"rev-vdW-DF2": 0.5, "r²SCAN+rVV10": 0.56, "optB88-vdW": 0.57, "RPBE": 0.8, "range": "0.30 eV, 49% of their mean size (0.07 eV without RPBE)"}, "clean": {"rev-vdW-DF2": 0.4, "r²SCAN+rVV10": 0.45, "optB88-vdW": 0.44, "RPBE": 0.5}}, "top_above_the_free_molecule_eV": {"covered": {"rev-vdW-DF2": 0.06, "r²SCAN+rVV10": 0.12, "optB88-vdW": 0.01, "RPBE": 1.06, "range": "1.05 eV, 336% of their mean size (0.11 eV without RPBE)", "signs": "too near zero to tell"}, "clean": {"rev-vdW-DF2": -0.55, "r²SCAN+rVV10": -0.7, "optB88-vdW": -0.55, "RPBE": 0.59}}, "top_above_the_products_eV": {"covered": {"rev-vdW-DF2": 2.03, "r²SCAN+rVV10": 2.54, "optB88-vdW": 2.0, "RPBE": 2.13, "range": "0.54 eV, 25% of their mean size (0.54 eV without RPBE)"}, "clean": {"rev-vdW-DF2": 1.55, "r²SCAN+rVV10": 1.62, "optB88-vdW": 1.54, "RPBE": 1.52}}, "reaction_energy_eV": {"covered": {"rev-vdW-DF2": -1.53, "r²SCAN+rVV10": -1.98, "optB88-vdW": -1.43, "RPBE": -1.33, "range": "0.65 eV, 41% of their mean size (0.55 eV without RPBE)", "signs": "agree"}, "clean": {"rev-vdW-DF2": -1.15, "r²SCAN+rVV10": -1.18, "optB88-vdW": -1.1, "RPBE": -1.02}}, "rise_of_the_top_from_the_clean_face_eV": {"rev-vdW-DF2": 0.61, "r²SCAN+rVV10": 0.82, "optB88-vdW": 0.56, "RPBE": 0.47, "range": "0.35 eV, 57% of their mean size (0.26 eV without RPBE)", "signs": "agree"}, "rates": {"about": "By transition-state theory, at kT/h over the highest in free energy of the top and the two sides, with no tunnelling, diffusion or count of equivalent paths. Where two fragments meet, a constant is per site, and is to be multiplied by both coverages. The adsorbate's atoms vibrate harmonically on a rigid slab, with imaginary modes and those under 50 cm⁻¹ raised to that, which understates the entropy of what is loosely bound. They leave out the layer's own vibrations and the entropy of its arrangements.", "°C": [200, 300, 400], "forward": {"rev-vdW-DF2_zero_point_change_to_the_top_eV": -0.02, "rev-vdW-DF2_prefactor_over_the_top_at_300_°C_per_s": "1.2e+12", "log10_rate_constant_per_s": {"rev-vdW-DF2": [7.0, 7.9, 8.5], "r²SCAN+rVV10": [6.3, 7.3, 8.1], "optB88-vdW": [6.3, 7.3, 8.0], "RPBE": [3.8, 5.3, 6.3], "range": [3.2, 2.6, 2.2], "range_without_RPBE": [0.7, 0.6, 0.5]}}, "backward": {"rev-vdW-DF2_zero_point_change_to_the_top_eV": -0.01, "rev-vdW-DF2_prefactor_over_the_top_at_300_°C_per_s": "2.3e+12", "log10_rate_constant_per_s": {"rev-vdW-DF2": [-9.2, -5.4, -2.8], "r²SCAN+rVV10": [-14.6, -9.9, -6.6], "optB88-vdW": [-8.9, -5.1, -2.5], "RPBE": [-10.2, -6.3, -3.5], "range": [5.7, 4.8, 4.1], "range_without_RPBE": [5.7, 4.8, 4.1]}}, "from_the_gas": {"about": "Of an ideal gas that is trapped at every collision, and then either leaves or takes this step, on 15 sites a nm².", "collisions_per_site_and_s_at_10_Pa": [6200.0, 5600.0, 5200.0], "log10_chance_per_collision": {"rev-vdW-DF2": [-4.7, -4.4, -4.1], "r²SCAN+rVV10": [-5.2, -4.8, -4.5], "optB88-vdW": [-4.1, -3.9, -3.7], "RPBE": [-15.2, -13.1, -11.5], "range": [11.1, 9.2, 7.8], "range_without_RPBE": [1.1, 0.9, 0.8]}}}, "in_rev-vdW-DF2": {"apart": {"SiCl4*": "no bond to the slab", "Cl*": "Cl to 1 Si", "SiCl3*": "Si to 1 Si"}, "along_the_path": {"before": {"eV_against_the_top_on_the_structures_mesh": -0.5, "parting_Si2–Cl3_Å": 2.04, "bonded": "no bond to the slab"}, "top": {"eV_against_the_top_on_the_structures_mesh": 0.0, "parting_Si2–Cl3_Å": 2.15, "bonded": "Si to 1 Si"}, "after": {"eV_against_the_top_on_the_structures_mesh": -1.14, "parting_Si2–Cl3_Å": 3.38, "bonded": "Si to 1 Si; Cl to 1 Si"}}, "at_the_top": {"bonds_to_the_slab_Å": {"Si2–Si(l)": [2.7]}, "own_bonds_Å": {"Cl1–Si2": 2.12, "Si2–Cl3": 2.15, "Si2–Cl4": 2.07, "Si2–Cl5": 2.09}, "bader_charge_e": -0.32, "bader_charges_e": {"Cl1": -0.71, "Si2": 2.54, "Cl3": -0.71, "Cl4": -0.72, "Cl5": -0.71}, "work_function_eV": {"the_layer_alone": 4.92, "with_it": 5.67}, "wavenumbers_cm-1": "50i 20 35 39 57 86 128 144 177 209 227 314 459 475 525", "structure_Å": "Cl1 0.00 0.00 4.07; Si2 2.02 0.65 4.20; Cl3 3.13 2.29 3.35; Cl4 3.31 -0.89 4.69; Cl5 1.77 1.60 6.04; Si(l) 1.90 -0.05 1.60"}}, "notes": ["SiCl4* is bound differently on the clean face (Cl to 1 Ni (×2)), so the two faces' values are of unlike states.", "SiCl4* is taken as it lands from the gas, with no full bond from its Si to the slab. A form with one may be much lower, and may be the one in which it lands on another face.", "On the clean face, the saddle's mode hardly changes the reacting Si–Cl distance, so it's mainly another motion, such as a turn, a slide or an approach to the slab.", "The two faces' tops are bound in unlike ways, so their difference includes a change of path.", "In RPBE the reactant lies above the free molecule at this structure, so barriers and rates from that state mean little there."], "doubts": ["Some of these results are doubtful; see the notes after them."], "notes_on_the_results": {"doubts": ["Cl* moves an atom of the slab or the layer by 0.79 Å, so it doesn't simply lie on the face as that was cut.", "SiCl3* moves an atom of the slab or the layer by 0.79 Å, so it doesn't simply lie on the face as that was cut."]}, "run_times": ["a search for a fragment's layers with the learned potential PET-MAD (97 atoms): 3,870 s on 16 vCPUs (AMD EPYC).", "anneals by molecular dynamics, and relaxations with a learned potential, and not DFT (86 atoms): 100 s on one shared H100.", "relaxations with a learned potential, and not DFT (86 atoms): 1 s on one shared H100.", "rev-vdW-DF2 relaxation of a slab in our DFT code, 5 runs (86 atoms): 56 to 242 s each on 16 vCPUs (AMD EPYC, Intel Xeon).", "rev-vdW-DF2 single point on a slab in our DFT code, with a search for lower electronic states, 4 runs (86 to 91 atoms): 29 to 320 s each on 16 vCPUs (AMD EPYC).", "a search for a fragment's poses with the learned potential PET-MAD (91 atoms): 736 s on 16 vCPUs (AMD EPYC).", "a search for a step's saddles with the learned potential PET-MAD (91 atoms): 1,537 s on 16 vCPUs (AMD EPYC).", "rev-vdW-DF2 search for a saddle and its ends in our DFT code, with the learned potential PET-MAD choosing the steps (91 atoms): 966 s on 16 vCPUs (AMD EPYC).", "r²SCAN+rVV10 single point on a slab in our DFT code, with a search for lower electronic states, 2 runs (86 to 91 atoms): 161 to 289 s each on 16 vCPUs (AMD EPYC).", "optB88-vdW single point on a slab in our DFT code, with a search for lower electronic states, 2 runs (86 to 91 atoms): 60 to 109 s each on 16 vCPUs (AMD EPYC, Intel Xeon).", "RPBE single point on a slab in our DFT code, with a search for lower electronic states, 2 runs (86 to 91 atoms): 45 to 68 s each on 16 vCPUs (AMD EPYC, Intel Xeon).", "rev-vdW-DF2 force constants of an adsorbate by finite differences in our DFT code (91 atoms): 1,356 s on 16 vCPUs (Intel Xeon)."]}